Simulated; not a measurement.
{"formula": "NaSrP3O9", "space_group": "P-1", "property": "dielectric response", "method": {"name": "r²SCAN perturbation theory, at 0 K", "program": "dft", "known_error": "In our tests against measurements, in r²SCAN, electronic permittivities of main-group and closed-shell compounds were typically 4% too high (65 crystals), and static ones under 20 were 4% off (85, mostly measured at room temperature)."}, "notes": ["The indices and the reflectance, at normal incidence, hold well below the gap and above the vibrations, and the polarisability is by Clausius and Mossotti's relation. A single permittivity is a mean over directions, and the single index and the reflectance follow from the mean electronic permittivity. The principal indices are listed lowest first, and the birefringence is their spread.", "Tensors have x along a and y in the plane of a and b, and a Born tensor is that of the atom at its site's listed position, with a row for each direction of the field. An element's sites are numbered in the structure's order.", "The listed frequencies are harmonic, at Γ and transverse, with each degenerate set given once. Stability away from Γ wasn't calculated.", "The remaining notes are on the crystal's structure and ground state.", "The gap in r²SCAN is typically 20 to 30% too narrow, by our tests."], "structure": {"cell": {"a": 6.826, "b": 7.158, "c": 7.733, "alpha": 83.95, "beta": 80.48, "gamma": 82.96}, "sites": [["Na", "2i", 0.0354, 0.1299, 0.1555], ["Sr", "2i", 0.4888, 0.769, 0.857], ["P", "2i", 0.1032, 0.6186, 0.2232], ["P", "2i", 0.2975, 0.8356, 0.4442], ["P", "2i", 0.3342, 0.2886, 0.7715], ["O", "2i", 0.1315, 0.3539, 0.6992], ["O", "2i", 0.147, 0.7642, 0.0726], ["O", "2i", 0.1615, 0.4152, 0.2], ["O", "2i", 0.1894, 0.6683, 0.3918], ["O", "2i", 0.2462, 0.8437, 0.6377], ["O", "2i", 0.2699, 0.0087, 0.3228], ["O", "2i", 0.3196, 0.1148, 0.8983], ["O", "2i", 0.416, 0.4436, 0.8423], ["O", "2i", 0.4683, 0.2444, 0.5868]], "relaxed_in": "r²SCAN", "starting_structure": "a calculated one from the Materials Project"}, "values": {"static_permittivity": 5.84, "electronic_permittivity": 2.45, "ionic_permittivity": 3.39, "refractive_index": 1.57, "principal_refractive_indices": [1.552, 1.565, 1.581], "birefringence": 0.029, "reflectance_below_the_gap": 0.049, "electronic_polarisability_Å3_per_formula_unit": 14.4, "static_permittivity_tensor": [[6.12, 0.07, -0.01], [0.07, 5.96, 0.53], [-0.01, 0.53, 5.43]], "electronic_permittivity_tensor": [[2.49, 0.01, 0.02], [0.01, 2.44, 0.02], [0.02, 0.02, 2.43]], "born_charges_e": [{"site": "Na", "mean": 1.15, "tensor": [[1.14, -0.01, -0.02], [-0.02, 1.17, -0.05], [-0.05, -0.02, 1.14]]}, {"site": "Sr", "mean": 2.54, "tensor": [[2.35, 0.04, 0.08], [0.01, 2.75, -0.11], [0.15, -0.15, 2.52]]}, {"site": "P1", "mean": 3.53, "tensor": [[4.24, -0.05, -0.02], [0.06, 3.24, 0.48], [0.19, 0, 3.11]]}, {"site": "P2", "mean": 3.38, "tensor": [[3.44, 0.4, 0.14], [0.03, 3.24, -0.03], [-0.12, 0.58, 3.46]]}, {"site": "P3", "mean": 3.46, "tensor": [[4.05, -0.29, 0.03], [-0.03, 3.16, 0.16], [-0.08, 0.11, 3.16]]}, {"site": "O1", "mean": -1.81, "tensor": [[-3.53, 0.6, 0.05], [0.49, -0.96, 0.04], [0.04, 0.06, -0.93]]}, {"site": "O2", "mean": -1.45, "tensor": [[-1.39, -0.09, 0.23], [-0.06, -1.31, 0.22], [0.18, 0.42, -1.66]]}, {"site": "O3", "mean": -1.47, "tensor": [[-1.35, 0.28, 0.06], [0.24, -2.04, -0.19], [0.04, -0.19, -1.02]]}, {"site": "O4", "mean": -1.71, "tensor": [[-1.84, -0.97, -0.91], [-0.76, -1.62, -0.61], [-0.72, -0.63, -1.66]]}, {"site": "O5", "mean": -1.49, "tensor": [[-1.19, -0.01, -0.1], [0.03, -1.06, -0.13], [-0.12, -0.12, -2.22]]}, {"site": "O6", "mean": -1.43, "tensor": [[-1.18, -0.05, -0.01], [-0.04, -1.71, 0.59], [0.06, 0.29, -1.38]]}, {"site": "O7", "mean": -1.52, "tensor": [[-1.23, 0.05, -0.07], [-0.01, -1.82, 0.29], [-0.04, 0.3, -1.51]]}, {"site": "O8", "mean": -1.53, "tensor": [[-1.43, -0.41, -0.19], [-0.44, -1.91, -0.25], [-0.21, -0.22, -1.26]]}, {"site": "O9", "mean": -1.65, "tensor": [[-2.07, 0.53, 0.75], [0.49, -1.14, -0.41], [0.69, -0.43, -1.75]]}], "infrared_active_frequencies_cm-1": [94, 100, 124, 136, 140, 164, 169, 178, 194, 205, 215, 217, 242, 278, 306, 317, 339, 377, 390, 435, 451, 465, 505, 519, 535, 554, 573, 693, 731, 765, 877, 1019, 1068, 1086, 1100, 1148, 1204, 1259, 1294], "permittivity_that_each_adds": [0.05, 0.04, 0.23, 0.57, 0.12, 0.25, 0.08, 0.02, 0.09, 0.26, 0.21, 0.07, 0.07, 0.02, 0.02, 0.01, 0.01, 0.01, 0.02, 0.0, 0.15, 0.42, 0.03, 0.05, 0.0, 0.01, 0.03, 0.03, 0.04, 0.01, 0.18, 0.1, 0.04, 0.0, 0.02, 0.03, 0.03, 0.05, 0.03], "other_optical_frequencies_cm-1": [78, 84, 90, 109, 116, 118, 129, 145, 156, 166, 169, 190, 201, 208, 218, 249, 276, 304, 317, 333, 380, 388, 428, 454, 475, 498, 531, 537, 557, 578, 710, 734, 763, 876, 1024, 1064, 1087, 1100, 1174, 1215, 1253, 1269], "highest_polar_longitudinal_frequency_cm-1": 1334}, "ground_state": {"method": "r²SCAN", "program": "dft", "energy_above_hull_meV_per_atom": 0, "magnetic_order": "none"}, "notes_on_the_results": {"notes": ["Of the 3.39 that the ions add to the mean permittivity, 0.57 comes from the vibration at 136 cm⁻¹ (kinetic energy 42% O, 34% Na, 13% Sr and 11% P) and 0.42 from that at 465 cm⁻¹ (64% O and 36% P). The lowest vibration that adds 0.1 or more is at 124 cm⁻¹ (55% O, 25% Sr and 13% P), and adds 0.23. The polar vibrations' mean frequency, weighted by what each adds and taken over inverse squares, is 197 cm⁻¹. That leaves out those under 124 cm⁻¹, which together add only 0.09.", "The lowest optical vibration's kinetic energy is 58% O and 33% P, and the highest one's 55% O and 45% P.", "The structure's symmetry forbids piezoelectricity."]}, "run_times": {"this_property": ["r²SCAN DFPT Γ-point phonons, permittivity and Born charges with their ground state (28 atoms, 36 k-points, further k-points of its own for the field's response): 2.7 min on 16 vCPUs (Intel Xeon)."]}}